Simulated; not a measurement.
{"reaction": "[Hg(C₂O₄)(H₂O)₃] + C₂O₄²⁻ ⇌ [Hg(C₂O₄)₂(H₂O)₃]²⁻", "what": "Binding of C₂O₄²⁻, to give Hg(II) with 2 × oxalate, at a net charge of −2", "ligand": {"name": "oxalate", "as_a_neutral_molecule": "C₂H₂O₄", "SMILES_without_its_movable_protons,_and_with_its_donors_numbered": "[O-:1]C(=[O:2])C([O-:3])=[O:4]"}, "about": "An equilibrium in water at 25 °C and infinite dilution, of the sort that decides what wet etches, cleans and polishes dissolve and keep in solution. A complex here has one central atom, and is given in its lowest form found, with whatever number of bound waters that has. Ions and ligands are crossed to fill series, so many of these species would really precipitate, polymerise or react further, or form too slowly to be seen, and none of that is considered.", "series": ["Binding of C₂O₄²⁻, to give M(II) with 2 × oxalate, at a net charge of −2", "Binding of L, with a charge of −2, to give Hg(II) with 2 × L, at a net charge of −2", "Binding of C₂O₄²⁻, to give Hg(II) with n × oxalate, at a net charge of +2 − 2n"], "method": {"solvent": "There are two models of the water, both inside a continuum. The fuller one gives each solute 12 explicit outer waters, beyond any that are bound to its centre. The other has no outer waters. The continuum has no hydrogen bonds, and hydrates small or highly charged ions too weakly, so without outer waters a reaction that neutralises charge is often too favourable by many powers of ten.", "structures": "The learned potential OrbMol-v2, with a cheap continuum and corrections from DFT, searched the number of bound waters, the donors, the protons' places, the shape and the conformation. The lowest forms were then relaxed in B3LYP-D4 by PySCF, in C-PCM water with SMD's radii, with def2-SVP on H to F, def2-TZVP on heavier atoms (less the main groups' f functions), and diffuse functions on N, chalcogens and halogens. They were ranked by their free energy in ωB97M-V, the main method, less 8 kJ/mol for each bound water, which is our estimate of its gain from outer waters. The lowest was given outer waters, as were any close second and any likely form with one or two more bound waters, which may last only among outer ones. The lowest of those was then taken, by that method and the potential's vibrations, or by DFT's own where those were in doubt. It's used in every method. The model with no outer waters uses the form from which that cluster was begun, which needn't be its own lowest. Except under its clusters, a species is described below as it is with no outer waters.", "outer_waters": "The learned potential searched about 250 arrangements of the outer waters on that form, and B3LYP-D4 relaxed the whole of the likeliest cluster in which the solute keeps its protons and ligands. Its vibrations are from one-sided differences of DFT's forces, less the potential's estimate of their anharmonic error. A solute X has the chemical potential of X(H₂O)₁₂, less that of (H₂O)₁₂ at a twelfth of the liquid's concentration. One minimum so stands for the liquid's many arrangements. Bound waters may come off as it relaxes, which leaves more than 12 outer ones, and those further ones are subtracted at water's own chemical potential. The solute's conformation isn't searched again among the waters, so it may keep an inner hydrogen bond that they would really open. A free ligand, or an ion with only water's ligands, usually has the mean of two or three independent searches. Any CCSD(T) value with outer waters is ωB97M-V's, plus what CCSD(T) changes in the reaction without them, in which each proton is for this counted as H₃O⁺ less H₂O. There is none if a species has another form among the waters.", "free_energies": "All methods share the terms for nuclear motion: a rigid rotor with B3LYP-D4's unscaled harmonic vibrations, from differences of its forces, with Grimme's free-rotor entropy for modes under about 100 cm⁻¹. Small imaginary wavenumbers, which waters' nearly free turns often give, count as real. The terms include the spin's multiplicity and the symmetry number, which for a complex and its clusters is that of its donors on the nearest ideal polyhedron, halved if it's chiral and its ligand isn't. A linear complex has the whole molecule's, if that is larger. Other forms, conformers and orbital degeneracy aren't counted. Solutes are at 1 mol/L, and water is the pure liquid.", "energies": "Final energies are single points by PySCF, in the def2-TZVPD basis with density fitting, in SMD's continuum of water at 25 °C, with SMD18's radii for Br and I and at least 2 Å for each metal. Elements past Kr have def2's scalar-relativistic core potentials, and there is no other relativity, no spin–orbit coupling and no counterpoise correction. The second continuum is C-PCM, with 1.2 times the van der Waals radii (1.32 Å for H, and at least 2.4 Å for metals) and no surface tensions. The values in a vacuum are on the same structures. There most ions with two or more negative charges don't bind their last electrons, which only the basis holds in. CCSD(T) is a composite estimate of its basis limit in a vacuum, with ωB97M-V's solvation energy added: Hartree–Fock in quadruple zeta, MP2's correlation extrapolated from triple and quadruple zeta (both by PySCF), and Psi4's DLPNO-CCSD(T) less its local MP2 in triple zeta, with its normal cut-offs, but for a tight one on pairs and looser ones on triples. The bases are jun-cc-pV(n+d)Z for H, B to F and Al to Cl, cc-pwCVnZ for the d block, and aug-cc-pwCVnZ less its highest diffuse shell for the heavier p block, with core potentials from Cu on. The d block's outer cores and the heavier p block's d shells are correlated, and other cores are frozen. On 14 small reactions of ours, the local approximation was 0.014 eV (0.6% of their mean size) from canonical CCSD(T) on average, and at most 0.04 eV (3%), and bound every complex a little too weakly.", "water": "With outer waters, a water molecule's chemical potential is the step from (H₂O)₁₂ to (H₂O)₁₃, by the means of about 16 searches of each. Without them, it's that of one molecule in the continuum, at 55.34 mol/L.", "properties": "Charges, spins and Wiberg's bond orders are of ωB97M-V's orbitals in SMD, in intrinsic atomic orbitals that are built on the free atoms' Hartree–Fock orbitals. The frontier levels are that calculation's too, where the lowest empty one is often a diffuse state, and the dipole is about the centre of mass.", "tests": "Of 464 species that were searched again with twice the starts, 13 came out over 14 kJ/mol lower with outer waters, which is 2.5 powers of ten in a constant, and 13 as much higher. The largest fall was 25 kJ/mol. Of 925 searches of outer waters on ions that had several, 1 ended over 25 kJ/mol above their middle one, or the lower of two. Such a stray is left out, but wouldn't be noticed in a complex with a ligand, which nearly always has only one. In 189 reactions with no outer waters, ωB97M-V/def2-QZVPPD was 2.9 kJ/mol from the main method on average (4.2% of their free energies' mean size). In 189 reactions with no outer waters, ωB97M-V by Psi4 was 0.9 kJ/mol from the main method on average (1.3% of their free energies' mean size).", "runs": "The runs below include those on rival forms, whose warnings needn't apply to the forms that are used."}, "results": [{"model": "with 12 outer waters", "equation": "[Hg(C₂O₄)(H₂O)₃] + C₂O₄²⁻ ⇌ [Hg(C₂O₄)₂(H₂O)₃]²⁻", "known_error": "Against 553 binding constants that were measured, or follow from measured constants, ωB97M-V's values with 12 outer waters were 2.5 powers of ten off on average (50% of their mean size), with a mean error of +1.8. The other methods' average misses were: PBE0-D3(BJ) 3.3, r²SCAN-D4 2.9, CCSD(T) 2.5 (on 131). Between like-charged cases that differ only in the ion or the ligand, the 2741 changes were off by 67% of their measured mean size, and 92% of the 1754 of a power of ten or more had the right sign. Within one oxidation state, the 2708 changes were off by 67% of their measured mean size, and 92% of the 1736 of a power of ten or more had the right sign. The check of ωB97M-V, whose marks were 2 powers of ten, 50% and 85%, was missed. For the 172 with a ligand that we class, like this one, as binding by two donors, the mean error was +2.3, with a standard deviation of 1.8. For the 9 with this case's charges, the mean error was +1.2, with a standard deviation of 2.5. For the 16 with this ion, the mean error was +0.4, with a standard deviation of 3.3. For the 9 with this ligand, the mean error was +1.9, with a standard deviation of 1.5.", "scatter": "Independent searches of one solute's outer waters scatter by about 6 kJ/mol, which here is a standard deviation of about 1.5 in the value.", "log₁₀ K of binding": {"ωB97M-V": 2.4, "PBE0-D3(BJ)": 2.1, "r²SCAN-D4": 2.2}, "agreement": "The 3 methods agree in sign, and span 0.3, or 12% of ωB97M-V's value. They share the structures and the model of the water, whose errors aren't in that spread."}, {"model": "with no outer waters", "equation": "[Hg(C₂O₄)(H₂O)₃] + C₂O₄²⁻ ⇌ [Hg(C₂O₄)₂(H₂O)₂]²⁻ + H₂O", "known_error": "Against 553 binding constants that were measured, or follow from measured constants, ωB97M-V's values with no outer waters were 9.3 powers of ten off on average (185% of their mean size), with a mean error of +9.3. The other methods' average misses were: PBE0-D3(BJ) 10.0, r²SCAN-D4 10.1, LC-ωPBE-D3(BJ) 10.4, CCSD(T) 9.1 (on 188). Between like-charged cases that differ only in the ion or the ligand, the 2741 changes were off by 121% of their measured mean size, and 93% of the 1754 of a power of ten or more had the right sign. Within one oxidation state, the 2708 changes were off by 120% of their measured mean size, and 93% of the 1736 of a power of ten or more had the right sign. The check of ωB97M-V, whose marks were 2 powers of ten, 50% and 85%, was missed. For the 172 with a ligand that we class, like this one, as binding by two donors, the mean error was +9.8, with a standard deviation of 4.6. For the 9 with this case's charges, the mean error was +9.2, with a standard deviation of 4.6. For the 16 with this ion, the mean error was +5.6, with a standard deviation of 5.1. For the 9 with this ligand, the mean error was +8.8, with a standard deviation of 1.9.", "log₁₀ K of binding": {"ωB97M-V": 8.5, "PBE0-D3(BJ)": 9.3, "r²SCAN-D4": 10.6, "LC-ωPBE-D3(BJ)": 8.4, "CCSD(T)": 10.0}, "agreement": "The 5 methods agree in sign, and span 2.2, or 26% of ωB97M-V's value. They share the structures and the model of the water, whose errors aren't in that spread.", "in_another_continuum": {"ωB97M-V in C-PCM": 14.6}}], "free_energy's_parts_kJ_per_mol": {"ωB97M-V energy in a vacuum": -457.0, "ωB97M-V SMD solvation": 397.4, "B3LYP-D4 nuclear motion, with spin and symmetry": 11.2, "total with no outer waters": -48.5, "ωB97M-V change to the model with outer waters": 34.9, "total with 12 outer waters": -13.6}, "species": [{"species": "[Hg(C₂O₄)(H₂O)₃]", "spin": "singlet", "coordination_number": 5, "shape": "distorted square pyramidal", "opposite_each_other": ["H₂O and carboxyl O of C₂O₄"], "bonds_to_the_centre": [{"donor": "carboxyl O of C₂O₄", "B3LYP-D4_lengths_Å": [2.276, 2.282], "ωB97M-V_bond_orders": [0.19, 0.18]}, {"donor": "H₂O", "B3LYP-D4_lengths_Å": [2.354, 2.419, 2.422], "ωB97M-V_bond_orders": [0.13, 0.12, 0.11]}], "ωB97M-V_charges_e": {"Hg": 1.51, "C₂O₄": -1.74, "H₂O, on average": 0.08}, "most_positive_proton": {"on": "O", "ωB97M-V_charge_e": 0.438, "B3LYP-D4_bond_length_Å": 0.973}, "ωB97M-V_levels_eV": {"highest filled": -9.603, "lowest empty": -0.222}, "ωB97M-V_dipole_D": 28.09, "ωB97M-V_SMD_solvation_energy_kJ_per_mol": -320.5, "CCSD_T1_diagnostic": 0.0182, "B3LYP-D4_zero_point_energy_kJ_per_mol": 253.9, "symmetry_number": 1, "searched": {"relaxations by the learned potential": 220, "constitutions ranked by DFT": 29, "forms that DFT began to relax": 9}, "other_forms": [{"form": "[Hg(C₂HO₄)(OH)(H₂O)]", "spin": "singlet", "shape": "T-shaped", "donors": {"carboxyl O of C₂HO₄": 1, "OH": 1, "H₂O": 1}, "the_ligands'_movable_protons_are_on": {"carboxyl O": 1}, "free_energy_above_it_with_no_outer_waters_kJ_per_mol": {"ωB97M-V": 2.3, "PBE0-D3(BJ)": -11.9, "r²SCAN-D4": -7.5, "LC-ωPBE-D3(BJ)": -5.6}}, {"form": "[Hg(C₂HO₄)(OH)]", "spin": "singlet", "shape": "linear", "donors": {"carboxyl O of C₂HO₄": 1, "OH": 1}, "the_ligands'_movable_protons_are_on": {"carboxyl O": 1}, "free_energy_above_it_with_no_outer_waters_kJ_per_mol": {"ωB97M-V": -2.5, "PBE0-D3(BJ)": -19.1, "r²SCAN-D4": -10.8, "LC-ωPBE-D3(BJ)": -13.5}}], "forms_compared_with_outer_waters": {"about": "Each is from its own search, and as DFT left it. Their free energies are by ωB97M-V and the learned potential's vibrations, and are unsure by about 10 kJ/mol. ", "forms": [{"form": "[Hg(C₂O₄)(H₂O)₃]", "spin": "singlet", "shape": "trigonal bipyramidal", "donors": {"carboxyl O of C₂O₄": 2, "H₂O": 3}, "free_energy_kJ_per_mol": 0}, {"form": "[Hg(C₂O₄)(H₂O)₄]", "spin": "singlet", "shape": "octahedral", "donors": {"carboxyl O of C₂O₄": 2, "H₂O": 4}, "free_energy_kJ_per_mol": 3}, {"form": "[Hg(C₂HO₄)(OH)(H₂O)₂]", "spin": "singlet", "shape": "seesaw", "donors": {"carboxyl O of C₂HO₄": 1, "OH": 1, "H₂O": 2}, "the_ligands'_movable_protons_are_on": {"carboxyl O": 1}, "free_energy_kJ_per_mol": 33}]}, "its_clusters_with_outer_waters": [{"hydrogen_bonds_given_to_the_outer_waters": 6, "hydrogen_bonds_taken_from_them": 7, "ωB97M-V_charge_on_them_e": 0.08, "B3LYP-D4_bonds_to_the_centre_Å": {"carboxyl O of C₂O₄": [2.307, 2.309], "H₂O": [2.269, 2.423, 2.451]}, "ωB97M-V_chemical_potential_less_that_with_no_outer_waters_kJ_per_mol": -25.9}]}, {"species": "C₂O₄²⁻", "spin": "singlet", "ωB97M-V_most_negative_donor's_charge_e": -0.78, "ωB97M-V_levels_eV": {"highest filled": -8.676, "lowest empty": 1.176}, "ωB97M-V_dipole_D": 0.0, "ωB97M-V_SMD_solvation_energy_kJ_per_mol": -932.7, "CCSD_T1_diagnostic": 0.0196, "B3LYP-D4_zero_point_energy_kJ_per_mol": 61.3, "symmetry_number": 4, "searched": {"relaxations by the learned potential": 176, "constitutions ranked by DFT": 1, "forms that DFT began to relax": 2}, "its_clusters_with_outer_waters": [{"hydrogen_bonds_given_to_the_outer_waters": 0, "hydrogen_bonds_taken_from_them": 8, "ωB97M-V_charge_on_them_e": -0.58, "ωB97M-V_chemical_potential_less_that_with_no_outer_waters_kJ_per_mol": -24.8}, {"hydrogen_bonds_given_to_the_outer_waters": 0, "hydrogen_bonds_taken_from_them": 8, "ωB97M-V_charge_on_them_e": -0.53, "ωB97M-V_chemical_potential_less_that_with_no_outer_waters_kJ_per_mol": -19.6}, {"hydrogen_bonds_given_to_the_outer_waters": 0, "hydrogen_bonds_taken_from_them": 8, "ωB97M-V_charge_on_them_e": -0.59, "ωB97M-V_chemical_potential_less_that_with_no_outer_waters_kJ_per_mol": -25.5}]}, {"species": "[Hg(C₂O₄)₂(H₂O)₂]²⁻", "spin": "singlet", "coordination_number": 5, "shape": "distorted square pyramidal", "opposite_each_other": ["carboxyl O of C₂O₄ and carboxyl O of C₂O₄"], "bonds_to_the_centre": [{"donor": "carboxyl O of C₂O₄", "B3LYP-D4_lengths_Å": [2.149, 2.196, 2.394], "ωB97M-V_bond_orders": [0.3, 0.23, 0.1]}, {"donor": "H₂O", "B3LYP-D4_lengths_Å": [2.591, 2.688], "ωB97M-V_bond_orders": [0.05, 0.04]}], "ωB97M-V_charges_e": {"Hg": 1.43, "C₂O₄, on average": -1.74, "H₂O, on average": 0.03}, "most_positive_proton": {"on": "O", "ωB97M-V_charge_e": 0.423, "B3LYP-D4_bond_length_Å": 0.971}, "ωB97M-V_levels_eV": {"highest filled": -9.296, "lowest empty": 0.286}, "ωB97M-V_dipole_D": 18.45, "ωB97M-V_SMD_solvation_energy_kJ_per_mol": -825.0, "CCSD_T1_diagnostic": 0.0187, "B3LYP-D4_zero_point_energy_kJ_per_mol": 251.3, "symmetry_number": 0.5, "searched": {"relaxations by the learned potential": 308, "constitutions ranked by DFT": 32, "forms that DFT began to relax": 9}, "other_forms": [{"form": "[Hg(C₂O₄)₂(H₂O)]²⁻", "spin": "singlet", "shape": "square pyramidal", "donors": {"carboxyl O of C₂O₄": 4, "H₂O": 1}, "free_energy_above_it_with_no_outer_waters_kJ_per_mol": {"ωB97M-V": -17.7, "PBE0-D3(BJ)": -13.5, "r²SCAN-D4": -8.9, "LC-ωPBE-D3(BJ)": -21.1}}, {"form": "[Hg(C₂O₄)₂]²⁻", "spin": "singlet", "shape": "tetrahedral", "donors": {"carboxyl O of C₂O₄": 4}, "free_energy_above_it_with_no_outer_waters_kJ_per_mol": {"ωB97M-V": -17.6, "PBE0-D3(BJ)": -16.7, "r²SCAN-D4": -7.5, "LC-ωPBE-D3(BJ)": -25.5}}], "B3LYP-D4_harmonic_wavenumbers_cm⁻¹": "13i 11 16 24 26 32 36 50 51 55 73 83 91 106 121 148 157 175 215 272 288 309 336 340 356 380 484 494 502 574 759 768 815 824 856 890 916 1309 1320 1427 1441 1572 1573 1607 1626 1640 1654 3756 3763 3835 3842", "B3LYP-D4_atoms_Å": "Hg 0.000 0.000 0.000; O 0.337 -4.869 1.082; C 0.994 -4.236 0.222; O 1.691 -4.697 -0.713; C 0.957 -2.696 0.344; O -0.021 -2.130 -0.281; O 1.814 -2.094 1.001; O 0.700 1.493 -1.736; C 0.790 2.698 -1.352; O 1.095 3.668 -2.067; C 0.488 2.988 0.168; O 0.576 4.149 0.582; O 0.162 1.992 0.910; O -1.435 -0.449 2.229; O -2.346 0.219 -1.079; H -2.063 -1.154 2.007; H -1.990 0.333 2.376; H -2.998 -0.091 -0.430; H -2.523 1.170 -1.164", "forms_compared_with_outer_waters": {"about": "Each is from its own search, and as DFT left it. Their free energies are by ωB97M-V and the learned potential's vibrations, and are unsure by about 10 kJ/mol. ", "forms": [{"form": "[Hg(C₂O₄)₂(H₂O)₃]²⁻", "spin": "singlet", "shape": "octahedral", "donors": {"carboxyl O of C₂O₄": 3, "H₂O": 3}, "free_energy_kJ_per_mol": 0}, {"form": "[Hg(C₂O₄)₂(H₂O)]²⁻", "spin": "singlet", "shape": "trigonal bipyramidal", "donors": {"carboxyl O of C₂O₄": 4, "H₂O": 1}, "free_energy_kJ_per_mol": 16}, {"form": "[Hg(C₂O₄)₂(H₂O)₃]²⁻", "spin": "singlet", "shape": "capped octahedral", "donors": {"carboxyl O of C₂O₄": 4, "H₂O": 3}, "free_energy_kJ_per_mol": 23}]}, "its_clusters_with_outer_waters": [{"its_form_in_this_cluster": {"form": "[Hg(C₂O₄)₂(H₂O)₃]²⁻", "spin": "singlet", "shape": "octahedral", "donors": {"carboxyl O of C₂O₄": 3, "H₂O": 3}}, "hydrogen_bonds_given_to_the_outer_waters": 5, "hydrogen_bonds_taken_from_them": 8, "ωB97M-V_charge_on_them_e": -0.25, "B3LYP-D4_bonds_to_the_centre_Å": {"carboxyl O of C₂O₄": [2.207, 2.279, 2.39], "H₂O": [2.578, 2.581, 2.656]}, "ωB97M-V_chemical_potential_less_that_with_no_outer_waters_kJ_per_mol": -23.4}], "the_first_cluster's_B3LYP-D4_atoms_Å": "Hg 0.000 0.000 0.000; O 0.578 -4.443 2.125; C 0.963 -4.170 0.964; O 1.343 -4.985 0.081; C 0.997 -2.677 0.592; O -0.110 -2.198 0.171; O 2.046 -2.032 0.750; O 1.945 1.385 -0.090; C 1.706 2.623 -0.088; O 2.574 3.524 -0.148; C 0.204 3.067 0.001; O -0.045 4.263 0.243; O -0.675 2.170 -0.177; O -0.127 0.215 2.569; O -2.627 -0.144 0.364; H -0.341 -0.698 2.869; H -0.966 0.723 2.635; H -2.792 -0.989 0.853; H -2.698 0.562 1.047; O 5.221 2.804 -0.352; H 5.691 3.651 -0.362; H 4.267 3.051 -0.275; O -0.194 -0.268 -2.556; H 0.022 -1.201 -2.715; H -1.184 -0.217 -2.599; O 2.419 -7.265 1.076; H 1.733 -7.801 1.501; H 1.937 -6.489 0.690; O 3.823 -5.755 2.907; H 3.351 -6.360 2.283; H 4.661 -6.200 3.103; O 1.529 -4.005 -2.502; H 1.471 -4.366 -1.586; H 0.628 -4.080 -2.848; O 2.466 6.246 -0.475; H 1.560 6.568 -0.361; H 2.398 5.272 -0.337; O -2.366 4.321 1.710; H -3.121 4.555 1.149; H -1.579 4.364 1.111; O -0.741 -2.410 3.365; H -0.803 -2.574 4.317; H -0.213 -3.164 2.991; O 4.399 -3.301 1.645; H 3.556 -2.898 1.349; H 4.150 -4.152 2.068; O -2.888 0.072 -2.335; H -3.464 -0.637 -2.658; H -2.901 -0.010 -1.349; O -3.005 -2.438 1.799; H -2.243 -2.448 2.429; H -3.795 -2.397 2.358; O -2.519 1.688 2.439; H -2.481 2.648 2.191; H -3.176 1.624 3.148"}], "run_times": ["a search by a learned potential (OrbMol-v2, with a cheap continuum), with single points and forces by B3LYP-D4 in C-PCM water in PySCF, 2 runs (22 to 25 atoms): 441 to 829 s each on 16 vCPUs (AMD EPYC, Intel Xeon).", "relaxation of the likeliest forms by B3LYP-D4 in C-PCM water, in PySCF, 2 runs (19 atoms): 764 to 1,120 s each on 8 vCPUs (AMD EPYC).", "a search by a learned potential (OrbMol-v2, with a cheap continuum), with single points by B3LYP-D4 in C-PCM water in PySCF, 2 runs (3 to 6 atoms): 18 to 52 s each on 8 vCPUs (AMD EPYC).", "relaxation of the likeliest forms by B3LYP-D4 in C-PCM water, in PySCF, 2 runs (3 to 6 atoms): 17 to 27 s each on 4 vCPUs (AMD EPYC).", "vibrations by B3LYP-D4 in C-PCM water, in PySCF, 3 runs (3 to 10 atoms): 5 to 217 s each on 4 vCPUs (AMD EPYC, Intel Xeon).", "def2-TZVPD single points in PySCF, in four functionals in SMD water, and in ωB97M-V also in C-PCM and a vacuum, 8 runs (3 to 19 atoms): 11 to 933 s each on 4 vCPUs (AMD EPYC, Intel Xeon).", "vibrations by B3LYP-D4 in C-PCM water, in PySCF, 5 runs (13 to 19 atoms): 180 to 422 s each on 16 vCPUs (AMD EPYC).", "a search for forms with more bound waters by a learned potential (OrbMol-v2, with a cheap continuum), with single points by B3LYP-D4 in C-PCM water in PySCF, 2 runs (19 to 22 atoms): 40 to 105 s each on 8 vCPUs (Intel Xeon).", "a search of outer waters by a learned potential (OrbMol-v2, with a cheap continuum), 9 runs (42 to 58 atoms): 415 to 1,247 s each on 32 vCPUs (AMD EPYC, Intel Xeon).", "relaxation with outer waters by B3LYP-D4 in C-PCM water, in PySCF, 8 runs (42 to 55 atoms): 591 to 2,362 s each on 16 vCPUs (AMD EPYC, Intel Xeon).", "def2-TZVPD single points in PySCF, in three functionals in SMD water, 5 runs (52 to 58 atoms): 769 to 1,091 s each on 32 vCPUs (AMD EPYC, Intel Xeon).", "def2-TZVPD single points in PySCF, in three functionals in SMD water, 4 runs (42 to 46 atoms): 539 to 940 s each on 16 vCPUs (AMD EPYC).", "vibrations with outer waters by B3LYP-D4 in C-PCM water, in PySCF, 8 runs (42 to 55 atoms): 1,340 to 3,623 s each on 32 vCPUs (AMD EPYC, Intel Xeon).", "def2-TZVPD single points in PySCF, in four functionals in SMD water, and in ωB97M-V also in C-PCM and a vacuum (19 atoms): 637 s on 8 vCPUs (AMD EPYC).", "relaxation with outer waters by B3LYP-D4 in C-PCM water, in PySCF (58 atoms): 1,754 s on 32 vCPUs (Intel Xeon)."]}